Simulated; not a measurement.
{"formula": "Sr4SeS3", "space_group": "C2/m", "property": "point defect", "of": {"defect": "interstitial Se"}, "method": {"name": "HSE06 supercell at one k-point, with the atoms held where r²SCAN+rVV10 left them after a search in PBEsol, and corrected for its size", "program": "VASP 6.6.1, with our DFT code for the band gap and the permittivities, and pydefect 0.10.1 for the correction"}, "notes": ["Charges from +2 to −2 were calculated, in a supercell of 48 atoms whose images lie 11.4 Å apart. There, at one mean-value k-point, away from Γ, VASP relaxed 23 defect structures with PBEsol, and then, with r²SCAN+rVV10, the best at each charge that the defect held. A relaxation stops, often at its first step in the second functional, once it is predicted to gain under 4 meV more in the first or 8 meV in the second, and that gain is counted. One that runs out of steps may have up to 50 meV left. The size correction (after Kumagai and Oba) uses a static permittivity of 10.3.", "Each charge's spin was chosen at a k-point that splits degenerate levels, and in PBEsol unless another came close there, so a higher one may be the true one. Only its likeliest places were calculated, so a lower one may have been missed. Only the nearest neighbours are listed, so longer bonds may be left out.", "The remaining notes are on the crystal's structure and ground state.", "The gap in r²SCAN+rVV10 is typically 20 to 30% too narrow, by our tests."], "caution": "Some of these results are doubtful; see the notes after them.", "values": {"host_band_gap_eV": 3.27, "stable_charges": [2, 1, 0], "transition_levels": [{"charges": "+2/+1", "above_valence_band_eV": 0.34, "below_conduction_band_eV": 2.93}, {"charges": "+1/0", "above_valence_band_eV": 0.36, "below_conduction_band_eV": 2.92}]}, "structure": {"cell": {"a": 14.241, "b": 4.293, "c": 7.44, "beta": 100.04}, "sites": [["Sr", "4i", 0.1255, 0, 0.3804], ["Sr", "4i", 0.3714, 0, 0.129], ["Se", "2a", 0, 0, 0], ["S", "2d", 0, 0.5, 0.5], ["S", "4i", 0.2514, 0, 0.7491]], "relaxed_in": "r²SCAN+rVV10", "starting_structure": "a calculated one from the Materials Project"}, "ground_state": {"method": "r²SCAN+rVV10", "program": "our DFT code", "energy_above_hull_meV_per_atom": 5, "magnetic_order": "none"}, "notes_on_the_results": {"notes": ["VASP then ran HSE06 on five of the defect's structures and on the perfect cell, with the atoms held. Those are the states that were stable in r²SCAN or might become so, and the hybrid hasn't tested any other charge. The valence-band top is the perfect cell's highest level, moved by r²SCAN's step from its k-point to the true top, and the gap of 3.3 eV is HSE06's by our DFT code.", "As the Fermi level rises through the gap, the defect's charge goes from +2 to +1, then 0. (+2/+1) lies 0.34 eV above the valence-band top and 2.93 eV below the conduction-band bottom. (+1/0) lies 0.36 eV above the valence-band top and 2.92 eV below the conduction-band bottom. No negative state was found to be stable in the gap (though the crossing (0/−2) lies only 0.10 eV inside the conduction band).", "Counting from the valence-band top, the study from r²SCAN+rVV10's energies, in the same gap, has (+2/+1) at 0.28 eV; (+1/0) at 0.47 eV.", "At a charge of 0, it has 1 S at 2.23 Å, and one S atom has moved 1.0 Å away from it. At a charge of +1, with one unpaired electron and 64% of the atoms' spin on one Se and one S, it has 1 S at 2.19 Å, and one S atom has moved 1.0 Å away from it. At a charge of +2, it has 1 S at 2.41 Å, 2 Se at 2.56 Å and 1 Sr at 2.78 Å, and one Sr atom has moved 0.8 Å away from it.", "The charge +1 is stable by only 0.01 eV, which is within this method's error, so it may not be stable at all. HSE06 often makes so wide a gap too narrow, by a few tenths of an eV or, in the widest, by over 2 eV, so levels may lie further from one edge or both than is given, and one just inside the true gap may be missed."], "on_the_method": {"known_error": "This sort of defect wasn't checked systematically, but donors' levels deeper than 0.1 eV were 0.3 eV from measured ones on average, and anion vacancies' 0.5 eV."}}, "run_times": {"this_property": ["Our DFT code, r²SCAN single point, 2 runs (8 atoms): 8 s (48 k-points) and 12 s (200 k-points) on 4 vCPUs (AMD EPYC).", "Our DFT code, r²SCAN single point with band energies, 3 runs (8 atoms, 48 k-points): from 8 s (bands at 15 k-points) to 19 s (bands at 97 k-points) on 4 vCPUs (AMD EPYC), summing to 37 s.", "Our DFT code, HSE06 single point (8 atoms, 48 k-points): 23 s on 16 vCPUs (AMD EPYC).", "Our DFT code, r²SCAN single point with band energies (8 atoms, 80 k-points, bands at 4 k-points): 8 s on 4 vCPUs (AMD EPYC 9R45).", "Our DFT code, r²SCAN DFPT Γ-point phonons, permittivity and Born charges with their ground state (8 atoms, 48 k-points, further k-points of its own for the field's response): 2.2 min on 4 vCPUs (Intel Xeon Platinum 8488C).", "pydefect, finite-size charge corrections, 23 runs: 1 to 3 s each on 4 vCPUs, summing to 47 s.", "Its runs, timed or not, include those on the perfect crystal, and the semilocal search for the defect's structures."]}}